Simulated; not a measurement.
{"formula": "Hf2Pt3Ag", "space_group": "P4mm", "property": "plasma frequency and Fermi velocity", "method": {"name": "r²SCAN", "program": "The DFT code and BoltzTraP2 26.3.1", "known_error": "In our tests on 28 metals, its plasma frequencies missed the measured ones by 13% in the median and were mostly too high, most of all in the magnets Fe and FeSn, at 1.7 and 2.6 times the measured."}, "notes": ["BoltzTraP2 interpolated the bands from 192 irreducible k-points. The sums over the Fermi surface are at 300 K, without spin–orbit coupling. The plasma frequency is Drude's, unscreened. All electrons are taken to have one mean free path λ, which isn't calculated. Correlations that make electrons heavier are left out."], "structure": {"cell": {"a": 3.475, "c": 8.661}, "sites": [["Hf", "1a", 0, 0, 0], ["Hf", "1b", 0.5, 0.5, 0.4792], ["Pt", "1a", 0, 0, 0.3251], ["Pt", "1a", 0, 0, 0.6489], ["Pt", "1b", 0.5, 0.5, 0.1387], ["Ag", "1b", 0.5, 0.5, 0.8142]], "relaxed_in": "r²SCAN", "starting_structure": "a calculated one from the Open Quantum Materials Database"}, "values": {"plasma_frequency_eV": 4.67, "rms_fermi_velocity_1e5_m_per_s": 7.19, "resistivity_times_mean_free_path_1e-16_ohm_m2": 16.9, "lowest_plasma_frequency_eV": 4.0, "highest_plasma_frequency_eV": 4.97, "resistivity_times_mean_free_path_along_best_axis_1e-16_ohm_m2": 14.6, "resistivity_times_mean_free_path_along_worst_axis_1e-16_ohm_m2": 24.6}, "ground_state": {"method": "r²SCAN", "program": "dft", "energy_above_hull_meV_per_atom": 44, "magnetic_order": "none"}, "notes_on_the_results": {"notes": ["The plasma frequency is 4.97 eV in the ab plane and 4.00 along c, with a root mean square of 4.67. On their own k-mesh, these sums have 0.28 states per eV and atom at the Fermi level.", "The resistivity times λ is 14.6 × 10⁻¹⁶ Ω m² in the ab plane and 24.6 along c, with a harmonic mean of 16.9."]}, "run_times": {"this_property": ["r²SCAN single point with band energies, 3 runs (6 atoms, 384 k-points): from 19 s (bands at 84 k-points) to 44 s (bands at 320 k-points) on 4 vCPUs (AMD EPYC), summing to 91 s.", "BoltzTraP2, band interpolation and Boltzmann transport, 2 runs (6 atoms, 3 bands): 6 s (84 irreducible k-points) and 7 s (192 irreducible k-points) on 4 vCPUs (AMD EPYC).", "Together these used 6.9 vCPU-minutes."]}}